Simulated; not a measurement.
{"material": "monolayer PdSe₂ on W(110)", "family": "contacts to monolayer semiconductors", "design": {"channel": "PdSe2", "contact": "W", "face": null}, "system": "monolayer PdSe₂ on W(110)", "channel": "PdSe₂", "contact": "W", "contact_structure": "bcc", "contact_face": "(110)", "method": "One unstrained sheet on a slab of the contact, relaxed in r²SCAN+rVV10 by our DFT code, with 0.1 eV of Gaussian smearing, from a structure that the learned potential PET-MAD had chosen and relaxed. The free sheet's HSE06 band edges, with spin–orbit shifts from r²SCAN in VASP, are placed by the electrostatic potential at the sheet's innermost atoms. The values are the cells' weighted mean.", "check_against_measurements": {"summary": "Against published spectra of 18 monolayers on clean conductors (such as those of Bruix et al.), hole barriers were 0.20 eV off (root mean square, and 0.64 at worst), and the change from one channel to another 0.13 eV off, while three monolayer transistors' electron barriers (Xing et al. and Liu et al.) were 0.16 to 0.63 eV under the calculated ones. The change from one contact to another is much less sure: in those spectra it was 0.23 eV off, no better than predicting no change (0.20), and in devices, mostly of thicker flakes that were calculated as one sheet, it was 0.34 eV off against 0.42, a gain that rests on one laboratory's series, with only 5 of 14 large calculated changes measured at half their size or more. One more measured contact gave no result, as its relaxation didn't settle. A later comparison, with one spectrum each of MoSSe, WSSe, PtTe₂, phosphorene, arsenene and PbI₂ (such as that of Sakano et al.), was worse: their hole barriers were 0.38 eV off (0.73 for phosphorene), and a change of channel 0.41 eV, against 0.73 for predicting none. Beyond those, only the dichalcogenides of Mo and W, PtSe₂, InSe and GaSe were compared. The other properties, the metallic compounds and most of the other contacts weren't.", "properties": {"electron barrier": {"bar": "missed, with an error of 0.23 eV in a change of contact in spectra, against 0.20 for predicting no change, though it met the bar in devices and, over all the spectra, for a change of channel", "least_change_taken_as_resolved": "0.45 eV"}, "hole barrier": {"bar": "missed, with an error of 0.23 eV in a change of contact in spectra, against 0.20 for predicting no change, though it met the bar in devices and, over all the spectra, for a change of channel", "least_change_taken_as_resolved": "0.45 eV"}}, "failed": {"a barrier's change between two contacts, against spectra": "an error in a change of 0.23 eV, against a bar of 0.40 and 0.20 for predicting no change, though it beat that against devices"}}, "limits": "This is an ideal, clean and static contact to an undoped sheet, unlike a metal that is evaporated straight onto one. The free sheet's edges are moved rigidly, which leaves out the contact's screening of the gap and the mixing of their states. Barriers read from transistors can be far lower. Only pure Fe, Co and Ni have spin, and no charge density wave is looked for. The sheet can shift one thin slab's work function by up to about 0.3 eV.", "caution": "Some of these results are doubtful; see the notes after them.", "definitions": "The electron barrier is the sheet's conduction edge less the Fermi level, and the hole barrier the Fermi level less its valence edge. The spacing is between the two facing planes of atoms. The work of separation parts the two without letting either relax.", "free_sheet": {"structure": "pentagonal", "lattice_A": [5.642, 5.847], "ionisation_energy_eV": 5.971, "electron_affinity_eV": 3.726}, "values": {"electron_barrier_eV": 1.171, "hole_barrier_eV": 1.074, "work_function_of_slab_underside_eV": 5.034, "vacuum_level_change_on_adding_sheet_eV": 0.302, "rigid_work_of_separation_J_per_m2": 4.956, "spacing_between_outer_planes_A": 2.04}, "cells": [{"contact_thickness": "4 planes", "contact_strains": [0.0001, -0.0174], "area_A2": 131.93, "weight": 0.5, "values": {"electron_barrier_eV": 1.173, "hole_barrier_eV": 1.072, "work_function_of_slab_underside_eV": 5.04, "vacuum_level_change_on_adding_sheet_eV": 0.297, "rigid_work_of_separation_J_per_m2": 4.941, "spacing_between_outer_planes_A": 2.04}, "largest_force_eV_per_A": 0.032, "structure_from_learned_potential": {"cell_A": [[5.642, 5.847, 0.0], [-11.283, 11.693, 0.0], [0.0, 0.0, 25.434]], "symbols": ["Se", "Se", "Pd", "Pd", "Se", "Se", "Se", "Se", "Pd", "Pd", "Se", "Se", "Se", "Se", "Pd", "Pd", "Se", "Se", "Se", "Se", "Pd", "Pd", "Se", "Se", "W", "W", "W", "W", "W", "W", "W", "W", "W", "W", "W", "W", "W", "W", "W", "W", "W", "W", "W", "W", "W", "W", "W", "W", "W", "W", "W", "W", "W", "W", "W", "W", "W", "W", "W", "W", "W", "W", "W", "W", "W", "W", "W", "W", "W", "W", "W", "W", "W", "W", "W", "W", "W", "W", "W", "W", "W", "W", "W", "W", "W", "W", "W", "W", "W", "W", "W", "W", "W", "W", "W", "W", "W", "W", "W", "W"], "positions_A": [[-6.842, 4.884, 18.434], [-5.217, 8.858, 18.358], [-5.185, 8.461, 15.916], [-1.058, 11.174, 15.943], [-4.427, 11.479, 15.78], [-2.338, 8.752, 15.693], [-6.528, 10.739, 18.417], [-5.946, 15.223, 18.002], [-5.466, 13.846, 15.787], [-1.213, 16.912, 15.96], [-3.604, 16.324, 15.726], [-1.996, 13.57, 15.804], [-0.447, 0.077, 17.926], [0.18, 3.548, 15.735], [0.599, 1.059, 15.859], [4.561, 4.632, 15.895], [1.819, 6.166, 15.643], [3.097, 2.039, 15.715], [-0.854, 6.757, 18.348], [0.226, 8.854, 18.425], [0.336, 8.757, 15.868], [4.431, 12.101, 15.891], [1.428, 11.868, 15.728], [2.903, 9.135, 15.695], [-6.247, 7.076, 13.678], [-7.435, 9.497, 13.717], [-8.591, 12.01, 13.761], [-0.029, -0.011, 13.59], [-1.168, 2.465, 13.741], [-2.432, 4.933, 13.708], [-3.594, 7.439, 13.702], [-4.758, 9.904, 13.661], [-5.942, 12.291, 13.61], [-7.117, 14.761, 13.646], [1.506, 2.768, 13.672], [0.268, 5.248, 13.732], [-0.903, 7.698, 13.616], [-2.097, 10.179, 13.593], [-3.284, 12.643, 13.756], [-4.474, 15.127, 13.624], [3.016, 5.515, 13.589], [1.772, 7.973, 13.677], [0.558, 10.466, 13.693], [-1.336, 11.539, 11.425], [-2.524, 14.001, 11.425], [-9.353, 10.616, 11.425], [-6.384, 16.155, 11.425], [3.712, 6.924, 11.425], [-3.118, 3.539, 11.425], [-4.305, 6.0, 11.425], [-5.493, 8.462, 11.425], [-6.681, 10.924, 11.425], [-7.868, 13.386, 11.425], [0.742, 1.385, 11.425], [-0.445, 3.846, 11.425], [-1.633, 6.308, 11.425], [-2.821, 8.77, 11.425], [-4.008, 11.232, 11.425], [-5.196, 13.693, 11.425], [2.227, 4.154, 11.425], [1.039, 6.616, 11.425], [-0.148, 9.078, 11.425], [-2.078, 10.154, 9.175], [-3.266, 12.616, 9.175], [-4.454, 15.078, 9.175], [-7.126, 14.77, 9.175], [2.969, 5.539, 9.175], [1.782, 8.001, 9.175], [0.594, 10.462, 9.175], [-6.235, 7.077, 9.175], [-7.423, 9.539, 9.175], [-8.611, 12.001, 9.175], [0.0, 0.0, 9.175], [-1.188, 2.462, 9.175], [-2.375, 4.923, 9.175], [-3.563, 7.385, 9.175], [-4.751, 9.847, 9.175], [-5.938, 12.308, 9.175], [1.485, 2.769, 9.175], [0.297, 5.231, 9.175], [-0.891, 7.693, 9.175], [-2.821, 8.77, 7.0], [-4.008, 11.232, 7.0], [-5.196, 13.693, 7.0], [-7.868, 13.386, 7.0], [2.227, 4.154, 7.0], [1.039, 6.616, 7.0], [-0.148, 9.078, 7.0], [-1.336, 11.539, 7.0], [-2.524, 14.001, 7.0], [-9.353, 10.616, 7.0], [-6.384, 16.155, 7.0], [3.712, 6.924, 7.0], [-3.118, 3.539, 7.0], [-4.305, 6.0, 7.0], [-5.493, 8.462, 7.0], [-6.681, 10.924, 7.0], [0.742, 1.385, 7.0], [-0.445, 3.846, 7.0], [-1.633, 6.308, 7.0]]}, "structure_after_dft": {"cell_A": [[5.642, 5.847, 0.0], [-11.283, 11.693, 0.0], [0.0, 0.0, 25.434]], "symbols": ["Se", "Se", "Pd", "Pd", "Se", "Se", "Se", "Se", "Pd", "Pd", "Se", "Se", "Se", "Se", "Pd", "Pd", "Se", "Se", "Se", "Se", "Pd", "Pd", "Se", "Se", "W", "W", "W", "W", "W", "W", "W", "W", "W", "W", "W", "W", "W", "W", "W", "W", "W", "W", "W", "W", "W", "W", "W", "W", "W", "W", "W", "W", "W", "W", "W", "W", "W", "W", "W", "W", "W", "W", "W", "W", "W", "W", "W", "W", "W", "W", "W", "W", "W", "W", "W", "W", "W", "W", "W", "W", "W", "W", "W", "W", "W", "W", "W", "W", "W", "W", "W", "W", "W", "W", "W", "W", "W", "W", "W", "W"], "positions_A": [[-6.844, 4.884, 18.402], [-5.053, 8.929, 18.351], [-5.097, 8.322, 15.935], [-0.831, 11.174, 15.966], [-4.367, 11.522, 15.778], [-2.486, 8.792, 15.627], [-6.668, 10.534, 18.321], [-6.016, 15.285, 18.005], [-5.498, 13.873, 15.847], [-1.12, 16.794, 15.849], [-3.574, 16.249, 15.714], [-1.927, 13.44, 15.845], [-0.578, 0.116, 17.883], [0.248, 3.483, 15.72], [0.712, 0.98, 15.901], [4.486, 4.779, 15.781], [1.569, 6.28, 15.687], [3.164, 1.924, 15.726], [-1.355, 6.813, 18.403], [0.004, 8.731, 18.418], [0.3, 8.73, 15.917], [4.491, 12.093, 15.951], [1.72, 11.806, 15.741], [2.977, 9.069, 15.638], [-6.252, 7.046, 13.691], [-7.418, 9.49, 13.673], [-8.601, 11.994, 13.739], [-0.049, -0.008, 13.638], [-1.137, 2.446, 13.697], [-2.396, 4.942, 13.717], [-3.628, 7.417, 13.674], [-4.781, 9.903, 13.714], [-5.935, 12.334, 13.65], [-7.121, 14.769, 13.669], [1.532, 2.765, 13.669], [0.271, 5.24, 13.72], [-0.917, 7.705, 13.672], [-2.056, 10.182, 13.615], [-3.296, 12.668, 13.734], [-4.476, 15.1, 13.642], [2.984, 5.538, 13.622], [1.758, 7.976, 13.69], [0.56, 10.473, 13.684], [-1.336, 11.539, 11.444], [-2.524, 14.001, 11.444], [-9.353, 10.616, 11.444], [-6.384, 16.155, 11.444], [3.712, 6.924, 11.444], [-3.118, 3.539, 11.444], [-4.305, 6.0, 11.444], [-5.493, 8.462, 11.444], [-6.681, 10.924, 11.444], [-7.868, 13.386, 11.444], [0.742, 1.385, 11.444], [-0.445, 3.846, 11.444], [-1.633, 6.308, 11.444], [-2.821, 8.77, 11.444], [-4.008, 11.232, 11.444], [-5.196, 13.693, 11.444], [2.227, 4.154, 11.444], [1.039, 6.616, 11.444], [-0.148, 9.078, 11.444], [-2.078, 10.154, 9.192], [-3.266, 12.616, 9.192], [-4.454, 15.078, 9.192], [-7.126, 14.77, 9.192], [2.969, 5.539, 9.192], [1.782, 8.001, 9.192], [0.594, 10.462, 9.192], [-6.235, 7.077, 9.192], [-7.423, 9.539, 9.192], [-8.611, 12.001, 9.192], [0.0, 0.0, 9.192], [-1.188, 2.462, 9.192], [-2.375, 4.923, 9.192], [-3.563, 7.385, 9.192], [-4.751, 9.847, 9.192], [-5.938, 12.308, 9.192], [1.485, 2.769, 9.192], [0.297, 5.231, 9.192], [-0.891, 7.693, 9.192], [-2.821, 8.77, 7.012], [-4.008, 11.232, 7.012], [-5.196, 13.693, 7.012], [-7.868, 13.386, 7.012], [2.227, 4.154, 7.012], [1.039, 6.616, 7.012], [-0.148, 9.078, 7.012], [-1.336, 11.539, 7.012], [-2.524, 14.001, 7.012], [-9.353, 10.616, 7.012], [-6.384, 16.155, 7.012], [3.712, 6.924, 7.012], [-3.118, 3.539, 7.012], [-4.305, 6.0, 7.012], [-5.493, 8.462, 7.012], [-6.681, 10.924, 7.012], [0.742, 1.385, 7.012], [-0.445, 3.846, 7.012], [-1.633, 6.308, 7.012]]}}, {"contact_thickness": "5 planes", "contact_strains": [0.0001, -0.0174], "area_A2": 131.93, "weight": 0.5, "values": {"electron_barrier_eV": 1.169, "hole_barrier_eV": 1.076, "work_function_of_slab_underside_eV": 5.029, "vacuum_level_change_on_adding_sheet_eV": 0.308, "rigid_work_of_separation_J_per_m2": 4.97, "spacing_between_outer_planes_A": 2.039}, "largest_force_eV_per_A": 0.04, "structure_from_learned_potential": {"cell_A": [[5.642, 5.847, 0.0], [-11.283, 11.693, 0.0], [0.0, 0.0, 27.708]], "symbols": ["Se", "Se", "Pd", "Pd", "Se", "Se", "Se", "Se", "Pd", "Pd", "Se", "Se", "Se", "Se", "Pd", "Pd", "Se", "Se", "Se", "Se", "Pd", "Pd", "Se", "Se", "W", "W", "W", "W", "W", "W", "W", "W", "W", "W", "W", "W", "W", "W", "W", "W", "W", "W", "W", "W", "W", "W", "W", "W", "W", "W", "W", "W", "W", "W", "W", "W", "W", "W", "W", "W", "W", "W", "W", "W", "W", "W", "W", "W", "W", "W", "W", "W", "W", "W", "W", "W", "W", "W", "W", "W", "W", "W", "W", "W", "W", "W", "W", "W", "W", "W", "W", "W", "W", "W", "W", "W", "W", "W", "W", "W", "W", "W", "W", "W", "W", "W", "W", "W", "W", "W", "W", "W", "W", "W", "W", "W", "W", "W", "W"], "positions_A": [[-6.808, 4.857, 20.651], [-5.152, 8.839, 20.606], [-5.169, 8.434, 18.172], [-1.118, 11.183, 18.17], [-4.472, 11.481, 18.078], [-2.31, 8.745, 17.942], [-6.621, 10.623, 20.682], [-5.914, 15.279, 20.282], [-5.479, 13.866, 18.031], [-1.262, 16.956, 18.238], [-3.637, 16.373, 17.969], [-2.009, 13.611, 18.062], [-0.481, 0.122, 20.18], [0.126, 3.566, 17.981], [0.61, 1.11, 18.124], [4.555, 4.65, 18.152], [1.839, 6.146, 17.881], [3.119, 2.035, 17.969], [-0.884, 6.764, 20.572], [0.261, 8.827, 20.708], [0.378, 8.741, 18.133], [4.344, 12.144, 18.128], [1.405, 11.86, 17.983], [2.896, 9.129, 17.953], [-6.242, 7.077, 15.938], [-7.43, 9.507, 15.962], [-8.588, 12.028, 16.0], [-0.022, 0.002, 15.856], [-1.178, 2.469, 15.988], [-2.44, 4.92, 15.949], [-3.588, 7.431, 15.96], [-4.757, 9.914, 15.926], [-5.937, 12.29, 15.865], [-7.118, 14.773, 15.895], [1.501, 2.786, 15.922], [0.26, 5.25, 15.976], [-0.893, 7.699, 15.865], [-2.094, 10.182, 15.822], [-3.281, 12.637, 16.046], [-4.462, 15.132, 15.877], [3.033, 5.499, 15.828], [1.783, 7.949, 15.936], [0.56, 10.453, 15.957], [-1.336, 11.539, 13.682], [-2.524, 14.001, 13.682], [-9.353, 10.616, 13.682], [-6.384, 16.155, 13.682], [3.712, 6.924, 13.682], [-3.118, 3.539, 13.682], [-4.305, 6.0, 13.682], [-5.493, 8.462, 13.682], [-6.681, 10.924, 13.682], [-7.868, 13.386, 13.682], [0.742, 1.385, 13.682], [-0.445, 3.846, 13.682], [-1.633, 6.308, 13.682], [-2.821, 8.77, 13.682], [-4.008, 11.232, 13.682], [-5.196, 13.693, 13.682], [2.227, 4.154, 13.682], [1.039, 6.616, 13.682], [-0.148, 9.078, 13.682], [-2.078, 10.154, 11.425], [-3.266, 12.616, 11.425], [-4.454, 15.078, 11.425], [-7.126, 14.77, 11.425], [2.969, 5.539, 11.425], [1.782, 8.001, 11.425], [0.594, 10.462, 11.425], [-6.235, 7.077, 11.425], [-7.423, 9.539, 11.425], [-8.611, 12.001, 11.425], [0.0, 0.0, 11.425], [-1.188, 2.462, 11.425], [-2.375, 4.923, 11.425], [-3.563, 7.385, 11.425], [-4.751, 9.847, 11.425], [-5.938, 12.308, 11.425], [1.485, 2.769, 11.425], [0.297, 5.231, 11.425], [-0.891, 7.693, 11.425], [-2.821, 8.77, 9.172], [-4.008, 11.232, 9.172], [-5.196, 13.693, 9.172], [-7.868, 13.386, 9.172], [2.227, 4.154, 9.172], [1.039, 6.616, 9.172], [-0.148, 9.078, 9.172], [-1.336, 11.539, 9.172], [-2.524, 14.001, 9.172], [-9.353, 10.616, 9.172], [-6.384, 16.155, 9.172], [3.712, 6.924, 9.172], [-3.118, 3.539, 9.172], [-4.305, 6.0, 9.172], [-5.493, 8.462, 9.172], [-6.681, 10.924, 9.172], [0.742, 1.385, 9.172], [-0.445, 3.846, 9.172], [-1.633, 6.308, 9.172], [-3.563, 7.385, 7.0], [-4.751, 9.847, 7.0], [-5.938, 12.308, 7.0], [-8.611, 12.001, 7.0], [1.485, 2.769, 7.0], [0.297, 5.231, 7.0], [-0.891, 7.693, 7.0], [-2.078, 10.154, 7.0], [-3.266, 12.616, 7.0], [-4.454, 15.078, 7.0], [-7.126, 14.77, 7.0], [2.969, 5.539, 7.0], [1.782, 8.001, 7.0], [0.594, 10.462, 7.0], [-6.235, 7.077, 7.0], [-7.423, 9.539, 7.0], [0.0, 0.0, 7.0], [-1.188, 2.462, 7.0], [-2.375, 4.923, 7.0]]}, "structure_after_dft": {"cell_A": [[5.642, 5.847, 0.0], [-11.283, 11.693, 0.0], [0.0, 0.0, 27.708]], "symbols": ["Se", "Se", "Pd", "Pd", "Se", "Se", "Se", "Se", "Pd", "Pd", "Se", "Se", "Se", "Se", "Pd", "Pd", "Se", "Se", "Se", "Se", "Pd", "Pd", "Se", "Se", "W", "W", "W", "W", "W", "W", "W", "W", "W", "W", "W", "W", "W", "W", "W", "W", "W", "W", "W", "W", "W", "W", "W", "W", "W", "W", "W", "W", "W", "W", "W", "W", "W", "W", "W", "W", "W", "W", "W", "W", "W", "W", "W", "W", "W", "W", "W", "W", "W", "W", "W", "W", "W", "W", "W", "W", "W", "W", "W", "W", "W", "W", "W", "W", "W", "W", "W", "W", "W", "W", "W", "W", "W", "W", "W", "W", "W", "W", "W", "W", "W", "W", "W", "W", "W", "W", "W", "W", "W", "W", "W", "W", "W", "W", "W"], "positions_A": [[-6.877, 4.892, 20.643], [-5.064, 8.949, 20.598], [-5.116, 8.308, 18.185], [-0.842, 11.201, 18.215], [-4.356, 11.506, 18.035], [-2.511, 8.786, 17.876], [-6.685, 10.553, 20.566], [-5.992, 15.308, 20.256], [-5.504, 13.834, 18.091], [-1.119, 16.808, 18.091], [-3.57, 16.273, 17.97], [-1.946, 13.466, 18.094], [-0.633, 0.136, 20.108], [0.25, 3.499, 17.968], [0.684, 0.997, 18.15], [4.546, 4.711, 18.012], [1.568, 6.291, 17.928], [3.141, 1.948, 17.981], [-1.358, 6.82, 20.645], [-0.018, 8.75, 20.655], [0.278, 8.746, 18.161], [4.48, 12.097, 18.2], [1.709, 11.8, 17.99], [2.98, 9.066, 17.89], [-6.251, 7.054, 15.94], [-7.416, 9.49, 15.93], [-8.6, 11.997, 15.993], [-0.047, 0.003, 15.88], [-1.13, 2.449, 15.949], [-2.388, 4.942, 15.972], [-3.624, 7.416, 15.931], [-4.78, 9.905, 15.969], [-5.938, 12.333, 15.889], [-7.118, 14.763, 15.911], [1.537, 2.767, 15.924], [0.276, 5.252, 15.967], [-0.913, 7.706, 15.917], [-2.051, 10.181, 15.87], [-3.295, 12.665, 15.997], [-4.476, 15.101, 15.906], [2.991, 5.536, 15.866], [1.767, 7.983, 15.946], [0.562, 10.48, 15.933], [-1.336, 11.539, 13.689], [-2.524, 14.001, 13.689], [-9.353, 10.616, 13.689], [-6.384, 16.155, 13.689], [3.712, 6.924, 13.689], [-3.118, 3.539, 13.689], [-4.305, 6.0, 13.689], [-5.493, 8.462, 13.689], [-6.681, 10.924, 13.689], [-7.868, 13.386, 13.689], [0.742, 1.385, 13.689], [-0.445, 3.846, 13.689], [-1.633, 6.308, 13.689], [-2.821, 8.77, 13.689], [-4.008, 11.232, 13.689], [-5.196, 13.693, 13.689], [2.227, 4.154, 13.689], [1.039, 6.616, 13.689], [-0.148, 9.078, 13.689], [-2.078, 10.154, 11.444], [-3.266, 12.616, 11.444], [-4.454, 15.078, 11.444], [-7.126, 14.77, 11.444], [2.969, 5.539, 11.444], [1.782, 8.001, 11.444], [0.594, 10.462, 11.444], [-6.235, 7.077, 11.444], [-7.423, 9.539, 11.444], [-8.611, 12.001, 11.444], [0.0, 0.0, 11.444], [-1.188, 2.462, 11.444], [-2.375, 4.923, 11.444], [-3.563, 7.385, 11.444], [-4.751, 9.847, 11.444], [-5.938, 12.308, 11.444], [1.485, 2.769, 11.444], [0.297, 5.231, 11.444], [-0.891, 7.693, 11.444], [-2.821, 8.77, 9.186], [-4.008, 11.232, 9.186], [-5.196, 13.693, 9.186], [-7.868, 13.386, 9.186], [2.227, 4.154, 9.186], [1.039, 6.616, 9.186], [-0.148, 9.078, 9.186], [-1.336, 11.539, 9.186], [-2.524, 14.001, 9.186], [-9.353, 10.616, 9.186], [-6.384, 16.155, 9.186], [3.712, 6.924, 9.186], [-3.118, 3.539, 9.186], [-4.305, 6.0, 9.186], [-5.493, 8.462, 9.186], [-6.681, 10.924, 9.186], [0.742, 1.385, 9.186], [-0.445, 3.846, 9.186], [-1.633, 6.308, 9.186], [-3.563, 7.385, 7.003], [-4.751, 9.847, 7.003], [-5.938, 12.308, 7.003], [-8.611, 12.001, 7.003], [1.485, 2.769, 7.003], [0.297, 5.231, 7.003], [-0.891, 7.693, 7.003], [-2.078, 10.154, 7.003], [-3.266, 12.616, 7.003], [-4.454, 15.078, 7.003], [-7.126, 14.77, 7.003], [2.969, 5.539, 7.003], [1.782, 8.001, 7.003], [0.594, 10.462, 7.003], [-6.235, 7.077, 7.003], [-7.423, 9.539, 7.003], [0.0, 0.0, 7.003], [-1.188, 2.462, 7.003], [-2.375, 4.923, 7.003]]}}], "notes_on_the_results": {"notes": ["a bond in the sheet has changed by over 10%, so the barriers only say where the free sheet's edges would lie"]}, "run_times": ["starting structure from the learned potential PET-MAD, 2 runs (100 to 119 atoms): 127 to 133 s each on 16 vCPUs (AMD EPYC).", "r²SCAN+rVV10 relaxation in our DFT code, 2 runs (100 to 119 atoms): 1,004 to 1,621 s each on 60 vCPUs (AMD EPYC).", "r²SCAN+rVV10 single point in our DFT code, 2 runs (100 to 119 atoms): 244 to 313 s each on 60 vCPUs (AMD EPYC).", "r²SCAN+rVV10 single points on the whole and its two parts in our DFT code, 2 runs (100 to 119 atoms): 173 to 282 s each on 60 vCPUs (AMD EPYC)."]}